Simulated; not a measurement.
{"material": "CaTiO₃/KTaO₃ on SrTiO₃(001)", "family": "junctions of perovskite oxides", "design": {"substrate": "SrTiO3", "face": "001", "first": "CaTiO3", "second": "KTaO3"}, "junction": "CaTiO₃/KTaO₃ on SrTiO₃(001)", "structure": "perovskite", "substrate": "SrTiO₃", "face": "(001)", "method": {"program": "dft", "version": "0.2.0 for most permittivities and relaxations of superlattices", "settings": "PAW at 520 eV. Each layer is relaxed in r²SCAN as a strained bulk crystal. Its band edges are those of a dielectric-dependent hybrid, which is PBE0 with its share of exact exchange set once to the inverse of the layer's electronic permittivity in r²SCAN. r²SCAN adds the shifts from a finer k-mesh and from spin–orbit coupling. The potentials at the atoms of an r²SCAN superlattice line up the two layers, whose middles are held while the interfaces relax, and the barriers are the mean of its two interfaces'."}, "check_against_measurements": {"summary": "The barrier for holes was compared with five measured junctions (Schafranek et al., 2011; Treske et al., 2015; Baniecki et al., 2017; Kim et al., 2019; Hoffmann et al., 2026), which are too few for a verdict. Two of the five are photoemission values that their authors think 0.3 and 0.4 eV too small, and two more junctions were left out since laboratories disagree. Its mean error was 0.58 eV in a value, more than the measured values' mean size of 0.34 eV, and 0.43 eV in a change between two junctions, which beats predicting no change (0.73 eV) only through one of the five. Two barriers calculated as 1.1 eV were measured as 0.16 and 0.30 eV, and one calculated as −0.54 eV as 0.15 eV. HSE06, which hadn't been chosen beforehand, did better on the same five, with 0.37 eV in a value and 0.16 eV in a change. The barrier for electrons did worse than predicting no change, with a mean error of 1.2 eV on six junctions, whose values were derived from valence offsets and gaps, or from tunnelling fits that their authors call underestimates (Kim et al., 2017 and 2019; Cho et al., 2021). Alloys and the gaps are unchecked.", "properties": {"barrier for holes": {"bar": "missed, with too few cases, an error in a change of 0.43 eV, against a bar of 0.35 and 0.73 for predicting no change, and an error in a value of 0.58 eV, against a bar of 0.17", "least_change_taken_as_resolved": "0.75 eV"}}, "failed": {"barrier for electrons": "an error in a change of 0.83 eV, against a bar of 0.13 and 0.27 for predicting no change"}}, "warnings": "An alloy is one small ordered cell, the interfaces are undoped, and the atoms don't vibrate. Whether a layer could be grown, or would relax its strain, separate or take another structure, is untested. Each bulk layer keeps a centre of inversion, so a ferroelectric is calculated unpolarised. The superlattice's free planes can polarise. In five junctions with a titanate, barring their moves in the plane changed the r²SCAN line-up by up to 0.05 eV. Relaxed in the DFT code's r²SCAN, eleven alloys' lattice constants lay from 0.1% below to 0.8% above the interpolated ones, so an alloy's strains can be out by that much. Two B cations in equal amounts are in rock-salt order, whose gap may be far from a random alloy's. The layers share an AO plane at one interface and a BO₂ plane at the other, and the barriers are the mean of the two. Those planes leave no charge even where the cations' valences differ, so any electron gas is left out.", "definitions": "The barrier for electrons is the second layer's conduction edge less the first's, and that for holes is the first's valence edge less the second's. Of the four methods, the last is the result, and the only one that the check against measurements speaks of. The substrate only sets the lattice in the plane. Strain is positive under tension, against a lattice that in an alloy is interpolated linearly between calculated ones.", "barriers_from_the_first_layer_into_the_second_eV": {"r²SCAN": {"electrons": -0.052, "holes": 0.041}, "HSE06": {"electrons": -0.219, "holes": 0.064}, "dielectric-dependent hybrid": {"electrons": -0.084, "holes": 0.242}, "that hybrid with spin–orbit coupling": {"electrons": -0.227, "holes": 0.247}}, "calculated_alignment": "staggered (type II)", "layers": [{"material": "CaTiO₃", "is_an_ordered_model_of_an_alloy": false, "strains_along_the_cell_vectors_in_the_plane_percent": [2.28, 2.28], "principal_strains_in_the_plane_percent": [2.28, 2.28], "strain_along_the_growth_percent": -1.46, "mean_bonds_A": {"Ti–O": 1.975}, "mean_B_O_B_angles_degrees": {"in the plane": 156.4, "across the plane": 153.1}, "electronic_permittivity_r2scan": 5.69, "share_of_exact_exchange": 0.176, "orbitals_of_the_edges_r2scan": {"valence": {"O 2p": 0.993}, "conduction": {"O 2p": 0.022, "Ti 3d": 0.977}}, "gap_eV": {"r²SCAN": 2.691, "HSE06": 3.796, "dielectric-dependent hybrid": 3.841, "that hybrid with spin–orbit coupling": 3.834}, "structure_before_relaxing_A": {"symbols": ["O", "O", "O", "O", "O", "O", "O", "O", "O", "O", "O", "O", "Ti", "Ti", "Ti", "Ti", "Ca", "Ca", "Ca", "Ca"], "cell": [[5.524, 0.0, 0.0], [0.0, 5.524, 0.0], [0.0, 0.0, 7.535498]], "positions": [[1.2429, 1.5191, -0.188392], [4.0049, 1.2429, 0.188392], [1.5191, 4.2811, -0.188392], [4.2811, 4.0049, 0.188392], [0.276194, 0.0, 1.883874], [2.485806, 2.762, 1.883874], [1.2429, 1.5191, 3.956141], [4.0049, 1.2429, 3.579357], [1.5191, 4.2811, 3.956141], [4.2811, 4.0049, 3.579357], [-0.276194, 0.0, 5.651623], [3.038194, 2.762, 5.651623], [0.0, 0.0, 0.0], [2.762, 2.762, 0.0], [0.0, 0.0, 3.767749], [2.762, 2.762, 3.767749], [2.762, 0.0, 1.883874], [0.0, 2.762, 1.883874], [2.762, 0.0, 5.651623], [0.0, 2.762, 5.651623]]}, "structure_after_relaxing_A": {"symbols": ["O", "O", "O", "O", "O", "O", "O", "O", "O", "O", "O", "O", "Ti", "Ti", "Ti", "Ti", "Ca", "Ca", "Ca", "Ca"], "cell": [[5.524, 0.0, 0.0], [0.0, 5.524, 0.0], [0.0, 0.0, 7.526673]], "positions": [[1.194969, 1.569515, 7.216688], [3.956969, 1.192485, 0.309985], [1.567031, 4.331515, 7.216688], [4.329031, 3.954485, 0.309985], [0.437428, 0.104485, 1.881668], [2.324572, 2.866485, 1.881668], [1.194969, 1.569515, 4.073322], [3.956969, 1.192485, 3.453351], [1.567031, 4.331515, 4.073322], [4.329031, 3.954485, 3.453351], [5.086572, -0.104485, 5.645005], [3.199428, 2.657515, 5.645005], [0.0, -0.0, 0.0], [2.762, 2.762, 0.0], [0.0, -0.0, 3.763337], [2.762, 2.762, 3.763337], [2.803752, -0.211277, 1.881668], [-0.041752, 2.550723, 1.881668], [2.720248, 0.211277, 5.645005], [0.041752, 2.973277, 5.645005]]}}, {"material": "KTaO₃", "is_an_ordered_model_of_an_alloy": false, "strains_along_the_cell_vectors_in_the_plane_percent": [-2.11, -2.11], "principal_strains_in_the_plane_percent": [-2.11, -2.11], "strain_along_the_growth_percent": 0.8, "mean_bonds_A": {"Ta–O": 1.972}, "mean_B_O_B_angles_degrees": {"in the plane": 179.8, "across the plane": 180.0}, "electronic_permittivity_r2scan": 4.86, "share_of_exact_exchange": 0.206, "orbitals_of_the_edges_r2scan": {"valence": {"O 2p": 0.999}, "conduction": {"Ta 5d": 1.0}}, "gap_eV": {"r²SCAN": 2.68, "HSE06": 3.64, "dielectric-dependent hybrid": 3.999, "that hybrid with spin–orbit coupling": 3.854}, "structure_before_relaxing_A": {"symbols": ["O", "O", "O", "O", "O", "O", "O", "O", "O", "O", "O", "O", "Ta", "Ta", "Ta", "Ta", "K", "K", "K", "K"], "cell": [[5.524, 0.0, 0.0], [0.0, 5.524, 0.0], [0.0, 0.0, 8.082705]], "positions": [[1.2429, 1.5191, -0.202078], [4.0049, 1.2429, 0.202078], [1.5191, 4.2811, -0.202078], [4.2811, 4.0049, 0.202078], [0.276186, 0.0, 2.020676], [2.485814, 2.762, 2.020676], [1.2429, 1.5191, 4.24343], [4.0049, 1.2429, 3.839274], [1.5191, 4.2811, 4.24343], [4.2811, 4.0049, 3.839274], [-0.276186, 0.0, 6.062029], [3.038186, 2.762, 6.062029], [0.0, 0.0, 0.0], [2.762, 2.762, 0.0], [0.0, 0.0, 4.041352], [2.762, 2.762, 4.041352], [2.762, 0.0, 2.020676], [0.0, 2.762, 2.020676], [2.762, 0.0, 6.062029], [0.0, 2.762, 6.062029]]}, "structure_after_relaxing_A": {"symbols": ["O", "O", "O", "O", "O", "O", "O", "O", "O", "O", "O", "O", "Ta", "Ta", "Ta", "Ta", "K", "K", "K", "K"], "cell": [[5.524, 0.0, 0.0], [0.0, 5.524, 0.0], [0.0, 0.0, 8.043456]], "positions": [[1.378832, 1.383162, 8.042561], [4.140832, 1.378838, 0.000896], [1.383168, 4.145162, 8.042561], [4.145168, 4.140838, 0.000896], [0.00083, 0.000186, 2.010864], [2.76117, 2.762186, 2.010864], [1.378832, 1.383162, 4.022624], [4.140832, 1.378838, 4.020832], [1.383168, 4.145162, 4.022624], [4.145168, 4.140838, 4.020832], [5.52317, -0.000186, 6.032592], [2.76283, 2.761814, 6.032592], [0.0, 0.0, -0.0], [2.762, 2.762, -0.0], [0.0, 0.0, 4.021728], [2.762, 2.762, 4.021728], [2.761977, -3e-06, 2.010864], [2.3e-05, 2.761997, 2.010864], [2.762023, 3e-06, 6.032592], [-2.3e-05, 2.762003, 6.032592]]}}], "superlattice": {"thicknesses_A": {"CaTiO₃": 20.7, "KTaO₃": 26.1}, "atoms_held": [1, 3, 6, 8, 11, 14, 17, 20, 23, 26, 29, 31, 34, 36, 39, 42, 45, 48, 51, 53, 56, 59, 63, 66, 70, 73, 76, 79, 82, 85, 89, 92, 95, 98, 102, 105, 108, 111, 115, 118], "structure_before_relaxing_A": {"symbols": ["O", "O", "O", "O", "O", "O", "O", "O", "O", "O", "O", "O", "O", "O", "O", "O", "O", "O", "O", "O", "O", "O", "O", "O", "O", "O", "O", "O", "O", "O", "O", "O", "O", "Ti", "Ti", "Ti", "Ti", "Ti", "Ti", "Ti", "Ti", "Ti", "Ti", "Ti", "Ca", "Ca", "Ca", "Ca", "Ca", "Ca", "Ca", "Ca", "Ca", "Ca", "Ca", "O", "O", "O", "O", "O", "O", "O", "O", "O", "O", "O", "O", "O", "O", "O", "O", "O", "O", "O", "O", "O", "O", "O", "O", "O", "O", "O", "O", "O", "O", "O", "O", "O", "O", "O", "O", "O", "O", "O", "Ta", "Ta", "Ta", "Ta", "Ta", "Ta", "Ta", "Ta", "Ta", "Ta", "Ta", "Ta", "Ta", "K", "K", "K", "K", "K", "K", "K", "K", "K", "K", "K", "K", "K"], "cell": [[5.524, 0.0, 0.0], [0.0, 5.524, 0.0], [0.0, 0.0, 46.839583]], "positions": [[1.194969, 1.569515, 46.529598], [1.194969, 1.569515, 7.216688], [1.194969, 1.569515, 14.743361], [3.956969, 1.192485, 7.836658], [3.956969, 1.192485, 15.363331], [1.567031, 4.331515, 46.529598], [1.567031, 4.331515, 7.216688], [1.567031, 4.331515, 14.743361], [4.329031, 3.954485, 7.836658], [4.329031, 3.954485, 15.363331], [0.437428, 0.104485, 1.881668], [0.437428, 0.104485, 9.408341], [0.437428, 0.104485, 16.935014], [2.324572, 2.866485, 1.881668], [2.324572, 2.866485, 9.408341], [2.324572, 2.866485, 16.935014], [1.194969, 1.569515, 4.073322], [1.194969, 1.569515, 11.599995], [1.194969, 1.569515, 19.126668], [3.956969, 1.192485, 3.453351], [3.956969, 1.192485, 10.980024], [3.956969, 1.192485, 18.506697], [1.567031, 4.331515, 4.073322], [1.567031, 4.331515, 11.599995], [1.567031, 4.331515, 19.126668], [4.329031, 3.954485, 3.453351], [4.329031, 3.954485, 10.980024], [4.329031, 3.954485, 18.506697], [5.086572, 5.419515, 5.645005], [5.086572, 5.419515, 13.171678], [3.199428, 2.657515, 5.645005], [3.199428, 2.657515, 13.171678], [3.199428, 2.657515, 20.698351], [0.0, 0.0, -0.0], [0.0, 0.0, 7.526673], [0.0, 0.0, 15.053346], [2.762, 2.762, 7.526673], [2.762, 2.762, 15.053346], [0.0, 0.0, 3.763337], [0.0, 0.0, 11.29001], [0.0, 0.0, 18.816683], [2.762, 2.762, 3.763337], [2.762, 2.762, 11.29001], [2.762, 2.762, 18.816683], [2.803752, 5.312723, 1.881668], [2.803752, 5.312723, 9.408341], [2.803752, 5.312723, 16.935014], [5.482248, 2.550723, 1.881668], [5.482248, 2.550723, 9.408341], [5.482248, 2.550723, 16.935014], [2.720248, 0.211277, 5.645005], [2.720248, 0.211277, 13.171678], [0.041752, 2.973277, 5.645005], [0.041752, 2.973277, 13.171678], [0.041752, 2.973277, 20.698351], [1.378832, 1.383162, 22.70832], [1.378832, 1.383162, 30.751776], [1.378832, 1.383162, 38.795232], [4.140832, 1.378838, 22.710111], [4.140832, 1.378838, 30.753567], [4.140832, 1.378838, 38.797023], [4.140832, 1.378838, 0.000896], [1.383168, 4.145162, 22.70832], [1.383168, 4.145162, 30.751776], [1.383168, 4.145162, 38.795232], [4.145168, 4.140838, 22.710111], [4.145168, 4.140838, 30.753567], [4.145168, 4.140838, 38.797023], [4.145168, 4.140838, 0.000896], [0.00083, 0.000186, 24.720079], [0.00083, 0.000186, 32.763535], [0.00083, 0.000186, 40.806991], [2.76117, 2.762186, 24.720079], [2.76117, 2.762186, 32.763535], [2.76117, 2.762186, 40.806991], [1.378832, 1.383162, 26.731839], [1.378832, 1.383162, 34.775295], [1.378832, 1.383162, 42.818751], [4.140832, 1.378838, 26.730047], [4.140832, 1.378838, 34.773503], [4.140832, 1.378838, 42.816959], [1.383168, 4.145162, 26.731839], [1.383168, 4.145162, 34.775295], [1.383168, 4.145162, 42.818751], [4.145168, 4.140838, 26.730047], [4.145168, 4.140838, 34.773503], [4.145168, 4.140838, 42.816959], [5.52317, 5.523814, 20.698351], [5.52317, 5.523814, 28.741807], [5.52317, 5.523814, 36.785263], [5.52317, 5.523814, 44.828719], [2.76283, 2.761814, 28.741807], [2.76283, 2.761814, 36.785263], [2.76283, 2.761814, 44.828719], [0.0, 0.0, 22.709215], [0.0, 0.0, 30.752671], [0.0, 0.0, 38.796127], [2.762, 2.762, 22.709215], [2.762, 2.762, 30.752671], [2.762, 2.762, 38.796127], [2.762, 2.762, -0.0], [0.0, 0.0, 26.730943], [0.0, 0.0, 34.774399], [0.0, 0.0, 42.817855], [2.762, 2.762, 26.730943], [2.762, 2.762, 34.774399], [2.762, 2.762, 42.817855], [2.761977, 5.523997, 24.720079], [2.761977, 5.523997, 32.763535], [2.761977, 5.523997, 40.806991], [2.3e-05, 2.761997, 24.720079], [2.3e-05, 2.761997, 32.763535], [2.3e-05, 2.761997, 40.806991], [2.762023, 3e-06, 20.698351], [2.762023, 3e-06, 28.741807], [2.762023, 3e-06, 36.785263], [2.762023, 3e-06, 44.828719], [5.523977, 2.762003, 28.741807], [5.523977, 2.762003, 36.785263], [5.523977, 2.762003, 44.828719]]}, "structure_after_relaxing_A": {"symbols": ["O", "O", "O", "O", "O", "O", "O", "O", "O", "O", "O", "O", "O", "O", "O", "O", "O", "O", "O", "O", "O", "O", "O", "O", "O", "O", "O", "O", "O", "O", "O", "O", "O", "Ti", "Ti", "Ti", "Ti", "Ti", "Ti", "Ti", "Ti", "Ti", "Ti", "Ti", "Ca", "Ca", "Ca", "Ca", "Ca", "Ca", "Ca", "Ca", "Ca", "Ca", "Ca", "O", "O", "O", "O", "O", "O", "O", "O", "O", "O", "O", "O", "O", "O", "O", "O", "O", "O", "O", "O", "O", "O", "O", "O", "O", "O", "O", "O", "O", "O", "O", "O", "O", "O", "O", "O", "O", "O", "O", "Ta", "Ta", "Ta", "Ta", "Ta", "Ta", "Ta", "Ta", "Ta", "Ta", "Ta", "Ta", "Ta", "K", "K", "K", "K", "K", "K", "K", "K", "K", "K", "K", "K", "K"], "cell": [[5.524, 0.0, 0.0], [0.0, 5.524, 0.0], [0.0, 0.0, 46.839583]], "positions": [[1.260403, 1.484244, 46.742015], [1.194969, 1.569515, 7.216688], [1.156021, 1.550652, 14.724099], [3.956969, 1.192485, 7.836658], [3.939265, 1.137832, 15.345353], [1.473258, 4.260847, 46.73092], [1.567031, 4.331515, 7.216688], [1.596443, 4.313073, 14.747599], [4.329031, 3.954485, 7.836658], [4.326093, 3.906883, 15.369181], [0.359735, 0.05361, 1.892398], [0.437428, 0.104485, 9.408341], [0.409324, 0.121163, 16.925677], [2.386992, 2.840569, 1.904466], [2.324572, 2.866485, 9.408341], [2.341603, 2.819074, 16.920639], [1.138473, 1.568615, 4.059328], [1.194969, 1.569515, 11.599995], [1.143453, 1.596307, 19.057204], [3.92772, 1.127907, 3.477819], [3.956969, 1.192485, 10.980024], [3.960835, 1.28029, 18.534229], [1.628624, 4.331711, 4.071998], [1.567031, 4.331515, 11.599995], [1.414868, 4.236724, 18.956886], [4.358788, 3.884005, 3.483036], [4.329031, 3.954485, 10.980024], [4.249825, 4.031354, 18.570653], [5.085775, 5.396226, 5.649955], [5.086572, 5.419515, 13.171678], [3.203546, 2.63146, 5.652622], [3.199428, 2.657515, 13.171678], [3.032283, 2.773389, 20.767473], [0.0486, -0.073263, -0.032801], [0.0, 0.0, 7.526673], [-0.022272, 0.110048, 15.037039], [2.762, 2.762, 7.526673], [2.786118, 2.856916, 15.040389], [-0.035025, 0.115737, 3.770351], [0.0, 0.0, 11.29001], [0.029195, -0.093519, 18.783299], [2.802211, 2.881431, 3.791689], [2.762, 2.762, 11.29001], [2.698704, 2.641637, 18.788727], [2.755554, 5.378358, 1.865638], [2.803752, 5.312723, 9.408341], [2.79103, 5.314391, 16.960689], [5.533086, 2.604728, 1.861144], [5.482248, 2.550723, 9.408341], [5.485872, 2.586526, 16.992009], [2.717908, 0.246545, 5.64801], [2.720248, 0.211277, 13.171678], [0.04846, 3.009913, 5.64482], [0.041752, 2.973277, 13.171678], [-0.059047, 2.889262, 20.612803], [1.206229, 1.558615, 22.527293], [1.378832, 1.383162, 30.751776], [1.384013, 1.382855, 38.787316], [4.003734, 1.242671, 22.808515], [4.140832, 1.378838, 30.753567], [4.141098, 1.382681, 38.800752], [4.047658, 1.292337, 0.25422], [1.485313, 4.244651, 22.660268], [1.383168, 4.145162, 30.751776], [1.384158, 4.140164, 38.787285], [4.29148, 3.994022, 22.788353], [4.145168, 4.140838, 30.753567], [4.14149, 4.13979, 38.800767], [4.231535, 4.063283, 0.240751], [0.066523, 0.01689, 24.734731], [0.00083, 0.000186, 32.763535], [0.0208, -0.00121, 40.798489], [2.713038, 2.742612, 24.73155], [2.76117, 2.762186, 32.763535], [2.742307, 2.76087, 40.802307], [1.393676, 1.370504, 26.7672], [1.378832, 1.383162, 34.775295], [1.390718, 1.37657, 42.848396], [4.154023, 1.382619, 26.729157], [4.140832, 1.378838, 34.773503], [4.149251, 1.386073, 42.778429], [1.380578, 4.132719, 26.758805], [1.383168, 4.145162, 34.775295], [1.382242, 4.135352, 42.848528], [4.143196, 4.14449, 26.712833], [4.145168, 4.140838, 34.773503], [4.1401, 4.144169, 42.778784], [5.361544, 5.429542, 20.780115], [5.517238, 5.519736, 28.746955], [5.52317, 5.523814, 36.785263], [5.437707, 5.519578, 44.821209], [2.775153, 2.762854, 28.746613], [2.76283, 2.761814, 36.785263], [2.86149, 2.75627, 44.823149], [-0.010844, 0.021871, 22.713639], [0.0, 0.0, 30.752671], [0.002058, -0.000281, 38.821595], [2.776846, 2.773899, 22.713528], [2.762, 2.762, 30.752671], [2.761411, 2.761721, 38.76466], [2.753086, 2.702759, -0.074976], [0.008558, -0.003164, 26.739861], [0.0, 0.0, 34.774399], [-0.003489, -0.001288, 42.868076], [2.763613, 2.755676, 26.740352], [2.762, 2.762, 34.774399], [2.768869, 2.760433, 42.757339], [2.770766, 5.504925, 24.760528], [2.761977, 5.523997, 32.763535], [2.763396, 5.523101, 40.800514], [0.005932, 2.758481, 24.75423], [2.3e-05, 2.761997, 32.763535], [0.001466, 2.761302, 40.800364], [2.751319, 0.024656, 20.690651], [2.765519, -0.002668, 28.749769], [2.762023, 3e-06, 36.785263], [2.763749, -0.003946, 44.817264], [5.526031, 2.760216, 28.749262], [5.523977, 2.762003, 36.785263], [5.533781, 2.762326, 44.815638]]}}, "run_times": ["r²SCAN relaxation of a strained layer in the DFT code, 4 runs (20 atoms): 21 to 33 s each on 16 vCPUs (AMD EPYC).", "r²SCAN bands and permittivity of a strained layer in the DFT code, 2 runs (20 atoms): 64 to 101 s each on 16 vCPUs (AMD EPYC, Intel Xeon).", "r²SCAN, HSE06, dielectric-dependent hybrid and spin–orbit levels of a strained layer in the DFT code, 2 runs (20 atoms): 117 to 190 s each on 16 vCPUs (Intel Xeon).", "r²SCAN relaxation of the superlattice (120 atoms): 188 s on 16 vCPUs (AMD EPYC)."]}